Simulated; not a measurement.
{"formula": "NdCrAsO", "space_group": "P4/nmm", "property": "altermagnetism and spin splitting", "method": {"name": "r²SCAN", "program": "our DFT code", "known_error": "Its classing of a given order agreed with a second analysis for all 137 antiferromagnets in our tests, so it is as sure as the calculated order and structure."}, "notes": ["In the calculated order, spins are opposed in all of the Cr–Cr pairs at 2.84 Å and in none at 4.02 Å. The real crystal's pattern can be another.", "The class leaves out the moments of the 4f electrons that are held in the core, and so holds only while those have no order of their own.", "The remaining notes are on the crystal's structure and ground state.", "Nd is calculated as trivalent, with its 4f electrons held in the core, so their moment and levels are left out. Its PAW file is pslibrary's, regenerated with an added f projector that was set by agreement with VASP.", "r²SCAN can give a metal moments that are too large, or that the real one lacks, and can choose the wrong order.", "r²SCAN puts the magnetic metals Cr, Fe and Co too low in energy beside many of their compounds, so this crystal's energy above the hull may be too high."], "structure": {"origin_choice": 2, "cell": {"a": 4.017, "c": 8.993}, "sites": [["Nd", "2c", 0.25, 0.25, 0.3676], ["Cr", "2a", 0.75, 0.25, 0], ["As", "2c", 0.25, 0.25, 0.8296], ["O", "2b", 0.75, 0.25, 0.5]], "relaxed_in": "r²SCAN", "starting_structure": "a measured one from the Crystallography Open Database"}, "values": {"is_altermagnet_without_4f_moments": false, "largest_spin_moment_within_a_sphere_without_4f_moments_μB": 3.04}, "ground_state": {"method": "r²SCAN", "program": "our DFT code", "energy_above_hull_meV_per_atom": 16, "magnetic_order_without_4f_moments": "antiferromagnetic"}, "notes_on_the_results": {"notes": ["It isn't an altermagnet, since a translation takes one spin's atoms to the other's, which makes the two spins' bands the same at every k-point. None of the orders that were searched is one."]}}